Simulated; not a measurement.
{"property": "capture of carriers at a defect's level", "host": "α-Al₂O₃", "formula": "Al2O3", "space_group": "R-3c", "defect": "an interstitial Ru", "symbol": "Ru_i", "level": "(+4/+3)", "method": "Every value is calculated by DFT, and not measured, in our plane-wave PAW DFT code. Each is under its method's name: the screened hybrid HSE06; DD-r²SCAN, which is r²SCAN with a share of 1/ε∞ = 0.322 of unscreened exact exchange; the middle-range hybrid HISS; or plain r²SCAN, whose gap is too narrow. The cell has 190 sites, on r²SCAN's lattice, with one mean-value k-point and smooth cutoffs centred on 510 eV (HSE06 and HISS) and 540 eV (DD-r²SCAN and r²SCAN). Each charge's start came from a search of many sites, shapes and spins in r²SCAN and HSE06. HSE06 relaxed those starts. To find two states that a downhill path joins, one charge's structure is then given the other charge and relaxed. Each method relaxed both states at those spins, and followed each along the line through the minima, with closed shells kept unpolarised. Lower electronic states were searched for at both minima's structures, and not at the other points. The points take a looser SCF tolerance than the default, which moved a test's energy by under 0.2 meV. Where the carrier leaves its orbital on the defect, the difference of the two curves is extended as a straight line. Levels have Kumagai and Oba's correction (Phys. Rev. B 89, 195205), and count from that method's own band edges. The ions beyond the cell are added, as a second vibration that a point charge displaces, to the relaxation energies, Huang–Rhys factors, light, barriers and cross-sections. Cross-sections follow Alkauskas, Yan and Van de Walle (Phys. Rev. B 90, 075202), on each method's anharmonic curves. All take HSE06's electron–phonon coupling with the bands within 26 meV of the edge, uncorrected for the cell's charge, and a point charge's Sommerfeld factor at HSE06's harmonic mean mass. That analysis is by our own code. There is no spin–orbit coupling, dispersion term, vibrational entropy or narrowing of the gap by vibrations.", "lab_check": {"result": "This kind missed most of the marks that were set before it was compared with measurements. Only its levels passed. The figures are HSE06's, mostly for Si, Ge and GaN, and no gate oxide or silicon nitride was checked.", "levels": "Passed in HSE06 and DD-r²SCAN, and missed in the other two. 55 of 57 were found, and missed by 0.13 eV on average (10% of the gap), and by up to 0.67. DD-r²SCAN's missed by 0.13, HISS's by 0.18 and r²SCAN's by 0.28. Differences within a host missed by 0.14 eV, which is 90% of their mean size, though those over 0.2 eV had the right sign in 93% of pairs. The only three in oxides (Ga₂O₃ and ZnO) were all about 0.4 eV too shallow (34 to 71% of their depth). HSE06's gaps of GaN and AlN are 8% too narrow, and the other hybrids' 5 to 16% too wide. Oxides' gaps may be further off.", "relaxation_energies": "Missed. 20 were too large by 0.17 eV on average (53% of the measured mean), as an offset and not a factor, and the other hybrids' were larger still. In GaN about 0.07 eV of that comes from how the measured ones are defined. Changes within a host were good to 28%, and those over 0.1 eV had the right sign in 96% of pairs. Ten phonon energies were 37% too low, largely as they leave out the ions beyond the cell.", "light": "Missed. All 16 energies were too low, by 0.45 eV on average (17%; DD-r²SCAN's missed by 12% and HISS's by 11%) and by up to 1.3 in ZnO, though changes over 0.2 eV within a host all had the right sign. Ten widths in GaN were within 11% on average, but their order was unreliable.", "cross_sections": "Missed badly. 30 of 44 got a value. The 16 that release under three times their relaxation energy were off by a median factor of 10, and by up to 10⁵. The other 14 were off by a median factor of about 6,000, and by up to 10¹⁰ or more, nearly all too low, as were all 7 at attractive centres.", "barriers": "Missed. The cross-sections' own had a value for only 11, which missed by 0.02 eV on average, or as much as their size. Of the 16 classical barriers on the curves, 8 were under 0.1 eV, and the rest were 0.12 to 2.3 eV. So a high barrier or a small cross-section here doesn't show that the real capture is slow."}, "known_error": "A random sample, of 69 levels of 25 defects, was repeated in HSE06 in a cell about twice as large, at one k-point. In gaps over 2 eV the levels moved by 0.3% of the gap on average, the relaxation energies by 1.5% of their mean and the barriers by 5% of theirs. In narrower gaps those were 1.3%, 7% and 27%, the last mostly in a few cases. Cross-sections typically moved under twofold, but at worst by over 10⁵ (in Ge). By the later, fuller set of those repeats, about one in nine distances between the minima, and one in seven Huang–Rhys factors, moved by 10% or more. Searching 26 crossings in all coordinates changed their barriers by about 20% of their mean, and lowered 5 by over 0.1 eV. In a small cell, VASP's HSE06 repeated 172 sums of the two relaxation energies to 0.3% of their mean in the wider gaps, and to 0.5% in the narrower. In one more it ended in another electronic state, and was 55% higher. A barrier that rests on an extended curve is rough. Searching 47 defects again, with three times the random moves, found a state that was over 0.1 eV lower at 5 of their 154 stable charges (3%), all in oxides.", "definitions": "Q is the mass-weighted distance along the straight line from the higher charge's minimum (x = 0) to the lower's (x = 1). A charge's relaxation energy is its energy at the other's structure above its own minimum. Its phonon energy is from the cell's curvature along Q about that minimum, and its Huang–Rhys factor counts the phonons in its relaxation. A barrier on the curves is the least classical energy at which the two states meet, with the carrier at its band's edge. Tunnelling or a crossing off the line can make a real activation energy far lower, and a repulsive centre's field adds to it. Marcus's is (released − λ)²/4λ, for the mean relaxation energy λ, where the two are within twofold. A capture is inverted if it releases more than the final charge's relaxation energy. Light's energies are vertical ones, between the level and that band's edge. They're given where they lie in the gap and both charges keep the carrier on the defect, and don't show that it glows. A width is at half height, for a Gaussian. It takes one vibration along the line for all those in the cell, and so is narrower than they would give wherever soft and stiff ones both take part. A cross-section is for direct capture by many phonons alone, into one final structure, and is the coefficient over √(3kT/m), with the density-of-states mass. It leaves out capture through excited or hydrogen-like states, other vibrations, Auger capture and light, so a real one can be far larger. The carrier is taken to be in its band, though many oxides trap holes by themselves. A host's atom between the sites, with an empty site beside it, has sometimes just swung aside by about 1 Å, with its bonds whole. A small v is a vacancy.", "notes_with_values_in_HSE06_unless_they_name_another_method": ["Some of these results are doubtful; see the notes after them."], "band_gap_eV": {"HSE06": 8.11, "DD-r²SCAN": 10.15, "HISS": 9.45, "r²SCAN": 7.15}, "level_above_valence_band_eV": {"HSE06": 1.0, "DD-r²SCAN": 1.91, "HISS": 1.4, "r²SCAN": 0.46}, "distance_between_the_minima_u½Å": {"HSE06": 1.14, "DD-r²SCAN": 1.12, "HISS": 1.15, "r²SCAN": 1.05}, "longest_move_of_an_atom_Å": {"HSE06": 0.1, "DD-r²SCAN": 0.1, "HISS": 0.1, "r²SCAN": 0.08}, "part_of_each_relaxation_energy_from_ions_beyond_the_cell_eV": 0.39, "states": [{"charge": 4, "net_spin_μB": 2, "structure_in_HSE06": "One Al lies between the sites, with 6 O at 1.84 to 1.91 Å, 1 Al at 2.30 Å and 1 Ru at 2.31 Å. One Ru lies 0.37 Å from a 6-fold site of Al, with 6 O at 1.86 to 2.03 Å and 1 Al at 2.31 Å. Those two atoms are 2.31 Å apart.", "relaxation_energy_eV": {"HSE06": 1.03, "DD-r²SCAN": 1.1, "HISS": 1.1, "r²SCAN": 0.95}, "phonon_energy_meV": {"HSE06": 64, "DD-r²SCAN": 69, "HISS": 67, "r²SCAN": 65}, "Huang_Rhys_factor": {"HSE06": 13.0, "DD-r²SCAN": 14.0, "HISS": 14.0, "r²SCAN": 12.0}}, {"charge": 3, "net_spin_μB": 1, "structure_in_HSE06": "One Al lies between the sites, with 6 O at 1.85 to 1.92 Å, 1 Ru at 2.26 Å and 1 Al at 2.30 Å. One Ru lies 0.33 Å from a 6-fold site of Al, with 6 O at 1.92 to 2.07 Å and 1 Al at 2.26 Å. Those two atoms are 2.26 Å apart.", "relaxation_energy_eV": {"HSE06": 1.09, "DD-r²SCAN": 1.14, "HISS": 1.17, "r²SCAN": 1.01}, "phonon_energy_meV": {"HSE06": 67, "DD-r²SCAN": 71, "HISS": 70, "r²SCAN": 68}, "Huang_Rhys_factor": {"HSE06": 14.0, "DD-r²SCAN": 14.0, "HISS": 15.0, "r²SCAN": 13.0}}], "electron_capture": {"reaction": "Ru_i(+4) + e⁻ → Ru_i(+3)", "centre": "attractive", "energy_released_eV": {"HSE06": 7.12, "DD-r²SCAN": 8.24, "HISS": 8.05, "r²SCAN": 6.69}, "barrier_rests_on_an_extended_curve_in": "HSE06, DD-r²SCAN, HISS and r²SCAN", "barrier_on_the_curves_eV": {"HSE06": "over 2.5", "DD-r²SCAN": "over 2.5", "HISS": "over 2.5", "r²SCAN": "over 2.5"}, "Marcus's_barrier_eV": {"HSE06": "over 2.5", "DD-r²SCAN": "over 2.5", "HISS": "over 2.5", "r²SCAN": "over 2.5"}, "emitted_light_eV": {"HSE06": 6.03, "DD-r²SCAN": 7.09, "HISS": 6.88, "r²SCAN": 5.68}, "its_width_at_0_K_eV": {"HSE06": 0.71, "DD-r²SCAN": 0.73, "HISS": 0.74, "r²SCAN": 0.69}, "absorbed_light_that_frees_the_carrier_eV": {"DD-r²SCAN": 9.33, "HISS": 9.15}, "doubts_on_the_cross_section": "In HSE06 the capture releases over three times its relaxation energy, where one vibration gives far too little, and other routes usually take over. An attractive centre often captures much faster through its hydrogen-like states.", "direct_multiphonon_cross_section_at_300_K_cm²": {"HSE06": "under 1e-24", "DD-r²SCAN": "under 1e-24", "HISS": "under 1e-24", "r²SCAN": "under 1e-24"}, "in_HSE06": {"coupling_eV_per_u½Å": 0.019, "coupling_taken_at": "Ru_i(+3)", "Sommerfeld_factor_at_300_K": 40.0}}, "hole_capture": {"reaction": "Ru_i(+3) + h⁺ → Ru_i(+4)", "centre": "repulsive", "energy_released_eV": {"HSE06": 1.0, "DD-r²SCAN": 1.91, "HISS": 1.4, "r²SCAN": 0.46}, "barrier_on_the_curves_eV": {"HSE06": 0.0, "HISS": 0.02, "r²SCAN": 0.07}, "Marcus's_barrier_eV": {"HSE06": 0.0, "DD-r²SCAN": 0.14, "HISS": 0.01, "r²SCAN": 0.07}, "emitted_light_eV": {"DD-r²SCAN": 0.82, "HISS": 0.29}, "absorbed_light_that_frees_the_carrier_eV": {"HSE06": 2.08, "DD-r²SCAN": 3.06, "HISS": 2.56, "r²SCAN": 1.47}, "doubts_on_the_cross_section": "A point charge overstates the repulsion of so heavy or weakly screened a carrier.", "direct_multiphonon_cross_section_at_300_K_cm²": {"HSE06": 3e-22, "DD-r²SCAN": 2.1e-23, "HISS": 2.2e-22, "r²SCAN": 3.8e-23}, "its_range_among_the_hybrids_in_decades": 1.2, "in_HSE06": {"coupling_eV_per_u½Å": 0.042, "coupling_taken_at": "Ru_i(+4)", "Sommerfeld_factor_at_300_K": 5e-08, "coefficient_at_300_K_cm³_per_s": 2.4e-15, "cross_section_cm²": {"150 K": 2.1e-24, "450 K": 2.9e-21}, "its_activation_energy_near_300_K_eV": 0.16}}, "agreement_between_methods": {"the_level_lies": {"in the gap's lower half": "HSE06, DD-r²SCAN, HISS and r²SCAN"}, "the_lower_barrier_on_the_curves_is": {"the hole's": "HSE06, DD-r²SCAN, HISS and r²SCAN"}, "the_electron's_capture_is": {"inverted": "HSE06, DD-r²SCAN, HISS and r²SCAN"}, "the_hole's_capture_is": {"not inverted": "HSE06 and r²SCAN", "inverted": "DD-r²SCAN and HISS"}, "range_of_λ_among_the_hybrids_as_percent_of_its_mean": 7}, "atoms_in_HSE06": {"orbital_that_takes_the_carrier": "By Löwdin's projections at x = 0.5 and one k-point, which can make like atoms differ, it has 74% on Ru1 (mostly d) and 6% on O5 (mostly p), and 0% on the half of the atoms that is furthest from the defect.", "bonds_and_near_distances_that_change_most_Å_from_+4_to_+3": ["Al3–O4 2.237 → 2.111", "O6–Al4 2.094 → 2.004", "Al5–O8 2.118 → 2.030", "Al3–O5 2.155 → 2.078", "O5–Ru1 1.891 → 1.959", "O4–Ru1 1.862 → 1.924"], "columns": "atom | place at x = 0, in Å from the defect's middle | move to x = 1, in Å | moments at x = 0 and 1, in μB | Bader charges likewise", "nearest_atoms": ["Al1 | 0.00 0.00 1.16 | 0.02 0.00 -0.01 | 0.01 0.01 | 2.57 2.56", "Ru1 | 0.00 0.00 -1.16 | 0.01 0.00 0.04 | 1.42 0.78 | 1.79 1.41", "O1 | -0.78 1.29 2.21 | 0.00 -0.01 0.01 | 0.00 0.00 | -1.73 -1.74", "O2 | 1.53 0.02 2.19 | 0.01 0.01 0.02 | 0.00 0.00 | -1.73 -1.74", "O3 | -0.72 -1.34 2.19 | 0.01 -0.01 0.01 | 0.00 0.00 | -1.73 -1.73", "O4 | -0.72 1.38 -2.19 | 0.00 0.00 -0.06 | 0.16 0.06 | -1.36 -1.48", "O5 | -0.81 -1.33 -2.23 | -0.01 -0.01 -0.04 | 0.10 0.01 | -1.40 -1.50", "O6 | 0.78 1.38 0.11 | 0.01 0.05 0.05 | 0.03 0.01 | -1.56 -1.60", "O7 | -1.59 -0.05 0.11 | -0.02 -0.02 0.03 | 0.03 0.03 | -1.55 -1.59", "O8 | 0.82 -1.35 0.09 | 0.04 -0.04 0.05 | 0.06 0.02 | -1.54 -1.59", "O9 | 1.55 -0.09 -2.27 | 0.02 0.01 0.00 | 0.06 0.04 | -1.43 -1.49", "Al2 | 0.01 -0.01 3.45 | 0.00 0.00 0.00 | 0.00 0.00 | 2.58 2.58", "Al3 | 0.04 -0.04 -3.74 | -0.03 0.01 0.09 | 0.01 0.00 | 2.58 2.58", "Al4 | 0.04 2.83 1.42 | 0.01 -0.01 -0.02 | 0.00 0.00 | 2.59 2.59", "Al5 | 2.47 -1.45 1.41 | -0.02 -0.01 -0.01 | 0.00 0.00 | 2.59 2.59"]}, "curves_in_HSE06": {"columns": "x | Q in u½Å | the cell's energy in eV above its own minimum, of Ru_i(+4) | of Ru_i(+3). Brackets mark a point that the curve leaves out, as one charge's electrons are changing their state there or before it, and a dash one that wasn't obtained.", "points": ["-2.00 | -2.27 | 2.601 | –", "-1.47 | -1.67 | 1.402 | –", "-0.97 | -1.10 | 0.602 | (2.628)", "-0.47 | -0.53 | 0.141 | 1.481", "0.00 | 0.00 | 0.000 | 0.692", "0.25 | 0.28 | 0.040 | 0.390", "0.50 | 0.57 | 0.159 | 0.174", "0.75 | 0.85 | 0.356 | 0.044", "1.00 | 1.14 | 0.632 | 0.000", "1.45 | 1.64 | 1.322 | 0.141", "1.92 | 2.18 | 2.325 | 0.602", "2.40 | 2.73 | (3.391) | 1.403", "2.90 | 3.30 | – | 2.604"]}, "repeats": {"HSE06_in_80_sites_at_one_k_point": {"level_above_valence_band_eV": 0.83, "distance_u½Å": 1.09, "relaxation_energies_eV": [1.05, 1.11], "barriers_eV": {"electron": "over 2.5", "hole": 0.01}, "sum_of_that_cell's_own_two_relaxation_energies_at_those_structures_eV": {"HSE06 in our DFT code": 1.111, "HSE06 in VASP 6.6.1, at 600 eV": 1.115}}}, "host_crystal": {"primitive_cell_Å": ["-4.7596 0.0000 0.0000", "2.3798 -4.1219 0.0000", "-2.3798 1.3740 4.3321"], "supercell_matrix": [[-2, -3, -1], [0, 2, -1], [3, 0, -1]], "nearest_image_Å": 12.7, "means_over_directions_in_r²SCAN": {"optical_permittivity": 3.1, "static_permittivity": 10.1, "mean_longitudinal_optical_phonon_meV": 108}, "masses_of_one_band_and_valley_in_HSE06": {"electron": {"density_of_states": 0.38, "harmonic_mean": 0.38}, "hole": {"density_of_states": 2.1, "harmonic_mean": 0.9}}}, "notes_on_the_results": {"notes_with_values_in_HSE06_unless_they_name_another_method": ["The search for starts, in HSE06 or r²SCAN, met a state well under its own lowest Ru_i(+4), at this charge or another, in which the host had rearranged further or another defect had formed. That state wasn't taken as a start.", "In Ru_i(+4) an atom has taken another's site.", "In Ru_i(+3) the added Ru has taken a site of Al, and the atom between the sites is the Al that it ousted.", "When the search's Ru_i(+4), which is 0.54 eV above the lowest, was given an electron, it relaxed to a state 0.11 eV above the lowest Ru_i(+3).", "In HSE06, DD-r²SCAN, HISS and r²SCAN the charge correction of Ru_i(+4) is large or fits poorly, so the level is less sure."]}, "run_times": ["HSE06 relaxation and search for lower electronic states in our DFT code, 3 runs (191 atoms): 24 to 50 s each on one H200.", "HSE06 relaxation and search for lower electronic states in our DFT code (191 atoms): 43 s on one H100.", "HSE06 in our DFT code: both charges' relaxations, the points of both curves, and the searches for lower electronic states, 2 runs (81 to 191 atoms): 134 to 257 s each on one H200.", "HSE06 relaxation of the perfect supercell, and band edges in the primitive cell, in our DFT code, 2 runs (80 to 190 atoms): 9 to 22 s each on one H200.", "HSE06 electron–phonon couplings with the band edges in our DFT code (191 atoms): 156 s on one H200.", "DD-r²SCAN in our DFT code: both charges' relaxations, the points of both curves, and the searches for lower electronic states (191 atoms): 422 s on one H200.", "DD-r²SCAN relaxation of the perfect supercell, and band edges in the primitive cell, in our DFT code (190 atoms): 14 s on one H200.", "HISS in our DFT code: both charges' relaxations, the points of both curves, and the searches for lower electronic states (191 atoms): 359 s on one H200.", "HISS relaxation of the perfect supercell, and band edges in the primitive cell, in our DFT code (190 atoms): 28 s on one H200.", "r²SCAN in our DFT code: both charges' relaxations, the points of both curves, and the searches for lower electronic states (191 atoms): 806 s on 32 vCPUs (AMD EPYC).", "r²SCAN relaxation of the perfect supercell, and band edges in the primitive cell, in our DFT code (190 atoms): 12 s on 32 vCPUs (AMD EPYC)."]}